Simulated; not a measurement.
{"formula": "LiAlB14", "space_group": "Imma", "property": "relaxed structure and formation energy", "method": {"name": "r²SCAN", "program": "dft", "known_error": "On alloys and other crystals with few anions or none in our tests, it missed measured formation enthalpies by 0.05 eV per atom and volumes by 1.5% on average. Its competing phases and elements may have used one too. Put on one zero, their energies agreed within 0.13 meV per atom in nine of ten, but about one magnetic run in fifty ended in another state."}, "notes": ["A learned potential took the relaxation's first steps, and DFT finished it. No distortion of lower symmetry was looked for, except any that an order of spins or orbitals brings, so the crystal may be unstable against one.", "The hull is built from a list of measured and predicted phases of these elements, in the same method. Most of those were relaxed by a learned potential and then loosely by DFT, which in a few left the potential's cell as it was.", "A label such as B1 counts that element's sites, in the structure's order.", "The formation energy is relative to bcc Li, fcc Al and α-rhombohedral B.", "Our list of phases has no other structure of this formula, so none was compared.", "The gap in r²SCAN is typically 20 to 30% too narrow, by our tests."], "values": {"formation_energy_eV_per_atom": -0.187, "energy_above_hull_meV_per_atom": 0, "cohesive_energy_eV_per_atom": 5.93, "band_gap_eV": 1.44, "gap_is_direct": false, "least_direct_gap_eV": 2.02, "density_g_per_cm3": 2.51, "volume_Å3_per_atom": 7.65, "magnetic_order": "none", "dimensions_of_bonding": 3, "is_polar": false, "nearest_neighbours_Å": {"B–B": 1.72, "Al–B": 2.08, "Li–B": 2.42}, "neighbours": {"Li": "16 B at 2.42 to 2.78 Å [4 more B at 3.19 Å]", "Al": "12 B (4 at 2.08, 4 at 2.33 and 4 at 2.43 Å) [4 more B at 2.85 Å]", "B1": "6 B at 1.78 to 1.84 Å and 2 Al at 2.33 Å", "B2": "4 B (2 at 1.75, 1 at 1.83 and 1 at 2.07 Å), 2 Al at 2.08 Å and 1 Li at 2.42 Å", "B3": "6 B at 1.72 to 1.84 Å and 1 Li at 2.73 Å", "B4": "6 B at 1.75 to 1.86 Å and 2 Li at 2.63 and 2.78 Å", "B5": "6 B at 1.75 to 1.84 Å, 1 Al at 2.43 Å and 1 Li at 2.77 Å"}, "shortest_distances_of_other_pairs_Å": {"Al–Al": 2.92, "Li–Li": 3.35, "Li–Al": 3.56}, "lowest_mixture_of_other_formulas": [{"formula": "Al3B28", "space_group": "P1", "share_of_atoms": 0.526, "formation_energy_eV_per_atom": -0.039, "structure_is_by_analogy": true}, {"formula": "LiB6", "space_group": "Cmmm", "share_of_atoms": 0.438, "formation_energy_eV_per_atom": -0.181, "structure_is_from": "our own calculations"}, {"formula": "Al23B50", "space_group": "P-1", "share_of_atoms": 0.037, "formation_energy_eV_per_atom": -0.065, "structure_is_from": "the Materials Project"}], "energy_above_that_mixture_meV_per_atom": -85}, "measured": ["Measured: band gap 1.82 eV (orthorhombic, single crystal, 300 K, indirect, optical absorption).", "Measured: density 2.46 g/cm³ (MgAlB14 type, directly measured density; slightly off-stoichiometric)."], "structure": {"cell": {"a": 5.84, "b": 10.319, "c": 8.12}, "sites": [["Li", "4e", 0, 0.25, 0.6493], ["Al", "4c", 0.25, 0.25, 0.25], ["B", "8h", 0, 0.0856, 0.1696], ["B", "8h", 0, 0.1498, 0.3802], ["B", "8h", 0, 0.1665, 0.9678], ["B", "16j", 0.1589, 0.0622, 0.8357], ["B", "16j", 0.2489, 0.0799, 0.0435]], "relaxed_in": "r²SCAN", "before_relaxation": {"source": "a calculated one from the Materials Project", "space_group": "Imma", "cell": {"a": 5.841, "b": 10.313, "c": 8.118}, "sites": [["Li", "4e", 0, 0.25, 0.6498], ["Al", "4c", 0.25, 0.25, 0.25], ["B", "8h", 0, 0.0855, 0.1698], ["B", "8h", 0, 0.1499, 0.3803], ["B", "8h", 0, 0.1665, 0.968], ["B", "16j", 0.1588, 0.0624, 0.8356], ["B", "16j", 0.2489, 0.0799, 0.0436]]}}, "notes_on_the_results": {"notes": ["The relaxed crystal is itself among the listed phases, one from the Materials Project, and the Materials Project or the COD lists a sample in its space group.", "No moments survive from a start with parallel spins.", "The band gap is indirect, from the zone-boundary point k = (0, 1, 0) to a point near k = (0.26, 0, 0). The least direct gap lies at a point near k = (0.25, 0, 0). Here k is in the reciprocal axes of the conventional cell."]}, "run_times": {"relaxation_and_ground_state": ["The learned potential PET-MAD, first guess at the structure, which DFT may not use (32 atoms): 20 s on 4 vCPUs (AMD EPYC).", "r²SCAN single point (32 atoms, 45 k-points, spin-polarised): 12 s on 4 vCPUs (AMD EPYC).", "r²SCAN single point (32 atoms, 192 k-points): 8 s on 16 vCPUs (AMD EPYC).", "r²SCAN relaxation (32 atoms, 45 k-points, 9 steps): 9 s on 16 vCPUs (AMD EPYC).", "r²SCAN single point with band energies, 2 runs (32 atoms, 45 k-points): 4 s (bands at 27 k-points) and 8 s (bands at 66 k-points) on 16 vCPUs (AMD EPYC).", "r²SCAN single point with band energies (32 atoms, 45 k-points, bands at 13 k-points): 7 s on 4 vCPUs (AMD EPYC).", "Together these used 10 vCPU-minutes."]}}